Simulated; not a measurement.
{"formula": "BaSr4S5", "space_group": "Immm", "property": "electric field gradients and quadrupole couplings", "method": {"name": "r²SCAN+rVV10", "program": "dft", "known_error": "In our tests on 74 crystals, 83 quadrupole couplings of various elements lay typically 10% from the measured ones, and within 25% four times in five, though small ones can be far off."}, "notes": ["The gradients are for atoms at rest. Vzz is the tensor's principal value of largest size. A coupling is the size of eQVzz/h, for the isotope's tabulated quadrupole moment Q (Stone, IAEA, INDC(NDS)-0833, 2021). A site's number counts its element's sites in the structure's order.", "The remaining notes are on the crystal's structure and ground state.", "The gap in r²SCAN+rVV10 is typically 20 to 30% too narrow, by our tests."], "caution": "Some of these results are doubtful; see the notes after them.", "structure": {"cell": {"a": 4.301, "b": 6.108, "c": 21.57}, "sites": [["Ba", "2a", 0, 0, 0], ["Sr", "4i", 0, 0, 0.2023], ["Sr", "4i", 0, 0, 0.3983], ["S", "2d", 0.5, 0, 0.5], ["S", "4j", 0.5, 0, 0.106], ["S", "4j", 0.5, 0, 0.3007]], "relaxed_in": "r²SCAN+rVV10", "starting_structure": "a calculated one from the Alexandria database"}, "values": {"sites": {"Ba": {"Vzz_1e21_V_per_m2": 4.52, "asymmetry": 0.95, "isotope": "137Ba", "quadrupole_coupling_size_MHz": 25.8, "highest_NQR_line_MHz": 14.7}, "Sr1": {"Vzz_1e21_V_per_m2": 1.37, "asymmetry": 0.53, "isotope": "87Sr", "quadrupole_coupling_size_MHz": 10.1, "highest_NQR_line_MHz": 1.65}, "Sr2": {"Vzz_1e21_V_per_m2": 0.31, "asymmetry": 0.54, "isotope": "87Sr", "quadrupole_coupling_size_MHz": 2.3, "highest_NQR_line_MHz": 0.374}, "S1": {"Vzz_1e21_V_per_m2": -2.82, "asymmetry": 0.13, "Vzz_axis": "along b (towards a neighbouring Ba)", "isotope": "33S", "quadrupole_coupling_size_MHz": 4.74, "highest_NQR_line_MHz": 2.38}, "S2": {"Vzz_1e21_V_per_m2": 1.24, "asymmetry": 0.23, "Vzz_axis": "along b (towards a neighbouring Sr)", "isotope": "33S", "quadrupole_coupling_size_MHz": 2.08, "highest_NQR_line_MHz": 1.05}, "S3": {"Vzz_1e21_V_per_m2": 0.29, "asymmetry": 0.75, "Vzz_axis": "along b (towards a neighbouring Sr)", "isotope": "33S", "quadrupole_coupling_size_MHz": 0.485, "highest_NQR_line_MHz": 0.264}}}, "ground_state": {"method": "r²SCAN+rVV10", "program": "dft", "energy_above_hull_meV_per_atom": 14, "magnetic_order": "none"}, "notes_on_the_results": {"notes": ["By Löwdin's projections, S1's p orbital along the axis of Vzz holds 1.62 electrons, and the two across it 1.61 each on average; S2's p orbital along the axis of Vzz holds 1.61 electrons, and the two across it 1.61 each on average; S3's p orbital along the axis of Vzz holds 1.61 electrons, and the two across it 1.62 each on average. These counts move charge from anions to cations, so they compare only between sites with like neighbours, and to about 0.03 electron. In our tests an imbalance of under 0.2 electron followed the gradient poorly.", "Where the asymmetry is near 1, Vzz's sign and axis say little."]}, "run_times": {"this_property": ["r²SCAN+rVV10 single point with electric field gradients (10 atoms, 200 k-points): 19 s on 4 vCPUs (AMD EPYC).", "r²SCAN+rVV10 single point (10 atoms, 200 k-points): 26 s on 4 vCPUs (AMD EPYC).", "Together these used 3.0 vCPU-minutes."]}}